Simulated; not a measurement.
{"property": "local vibrational modes of a defect", "host": "bulk 2H-WS₂", "formula": "WS2", "defect": "C on a site of S paired with N on a site of S", "symbol": "C_S–N_S", "charge": "-1", "space_group_of_the_host": "P6_3/mmc", "series": ["Local modes of C on a site of S paired with another defect, in bulk 2H-WS₂", "Local modes of C_S–N_S in bulk 2H-WS₂, by charge", "Local modes of C_S–N_S(-1) across hosts"], "method": "Every value is calculated by DFT, and not measured, in the plane-wave PAW program VASP 6.6.1, and is in the meta-GGA r²SCAN unless it's under another method's name. The cell has 72 sites, on the measured lattice (Schutte et al., Journal of Solid State Chemistry, 1987, doi:10.1016/0022-4596(87)90057-0), with one mean-value k-point, a cutoff of 500 eV and the PAW files C_GW_new, N_GW_new, S_GW and W_sv_GW. Its charge has a uniform background, and its forces no correction for that. Each run began with a rough one in PBEsol, from neutral atoms, whose mismatch in charge can set off a BRMIX warning there. The form and spin that it starts from were the lowest at this charge in HSE06, in a search of many sites, shapes and spins in our DFT code, on an earlier build, in which this charge is stable for some Fermi levels. That leaves out states whose carrier spreads into the host's bands. Such a search misses a lower form in about 4% of cases. r²SCAN relaxed that start, and moved each light atom (N#2 and C#1) by ±0.02 Å along three axes. The other force constants began as the perfect supercell's in r²SCAN, with guessed springs for new bonds. Those that a local mode needs were then calculated, by further moves along it, until at least 95% of it lay along calculated moves. That analysis is by our own code. To compare methods, the screened hybrid HSE06 and the GGAs PBEsol and RPBE were each set to relax the defect in that cell, and to move it there along the highest of those modes, up to three (only the highest of a degenerate set), allowing for a small change in their shape. All keep that one lattice. Each method's own would change its values. There is no dispersion term, spin–orbit coupling, temperature or zero-point expansion of the lattice.", "lab_check": "For modes of heavier atoms, r²SCAN passed a check against 45 measured lines in semiconductors, with none in an oxide. It found no mode for one. Its harmonic values of the rest were 2.0% off on average and 9% at worst, and its changes between defects in one host were 8% off, with the right sign in 269 of the 270 that were over 3%. HSE06 was about 2% off, and PBEsol and RPBE 3 to 4% too low. Over both H and heavier atoms, 45 isotope shifts were 4.6% off. Most of the measured lines were read in abstracts, reviews and tables, and no mode in a gap of the host's bands was among them.", "known_error": "In 95 defects in oxides, nitrides and other crystals with wide gaps, a cell of about twice this size changed local modes by 0.5% on average and 2.6% at most, but for one that relaxed otherwise. A 2×2×2 k-mesh changed those of about 120 defects by 0.2% on average and 3% at most. Harder PAW files at 950 eV changed 115 defects' modes by 0.5% on average and 7% at most. Moving every atom changed three defects' by at most 0.2%. A mode near a band's edge can count as local in one cell and not in another, and one can be missed if it's weakly localised, above all in a gap, or if it lies mostly on a displaced neighbour. Under 1,000 cm⁻¹ HSE06's values, which come from its forces, are now and then rough. ", "definitions": "A local mode here lies outside the perfect crystal's phonon bands (over 1% above their top, or in a gap and 2.5% clear of them), and has at least 30% of its kinetic energy on the light atoms and their neighbours. The defect's other atoms may have modes of their own, which are given apart, and only where they were calculated and lie over 2% above the bands. The point group is that of the atoms within about 3 Å of the defect, to 0.05 Å. Modes that it makes degenerate are given as one, at their mean, since the cell's shape and its k-points can split them, and can lower the point group too. Wavenumbers are harmonic unless they're called anharmonic, and are for each element's commonest isotope. Whether a mode shows in infrared absorption or Raman scattering isn't calculated. A light atom's force constants and own wavenumbers are with every other atom held, along its three principal axes, and aren't lines of a spectrum. Its quartiles are those of the wavenumbers among which its kinetic energy along that axis is shared once all atoms move. Inside the host's bands these are rough, since they rest mostly on the perfect crystal's force constants, and are no sharp lines. A small v is a vacancy.", "structure_in_r²SCAN": {"shape": "One C lies 0.74 Å from a 3-fold site of S, with 1 N at 1.66 Å and 3 W at 2.03 Å. One N lies 0.73 Å from a 3-fold site of S, with 1 C at 1.66 Å and 3 W at 2.04 Å. Those two atoms are 1.66 Å apart.", "point_group": "C3v", "atoms_Å": {"C#1": "0.000 0.000 0.000", "N#2": "0.000 -0.001 -1.659", "W#3": "-0.002 1.855 -0.817", "W#4": "1.608 -0.927 -0.817", "W#5": "-1.609 -0.926 -0.817"}, "largest_force_left_eV/Å": 0.006}, "electrons_in_r²SCAN": {"net_spin_μB": 0, "least_gap_within_one_spin_at_the_k_point_eV": 1.35, "energies_of_other_net_spins_above_it_unrelaxed_eV": {"2 μB": 1.36}}, "top_of_the_host's_phonon_bands_in_r²SCAN": "449 cm⁻¹, from the force constants of a perfect cell of 120 sites. Those lack the long-range field of the longest longitudinal optical waves, which may lie higher, or in a gap. Without that field a gap among the optical bands can also close, and a mode in it then isn't listed.", "local_modes": [{"r²SCAN_wavenumber_cm⁻¹": 755, "degeneracy": 2, "split_in_this_cell_into_cm⁻¹": [757, 753], "lies": "68% above the host's phonon bands", "shares_of_its_kinetic_energy": {"C#1": 0.96}, "isotopes_in_r²SCAN": [{"change": "¹³C in place of ¹²C at C#1", "wavenumber_cm⁻¹": 726, "shift_cm⁻¹": -28.5}], "by_method_cm⁻¹": {"r²SCAN": 757, "HSE06": 775, "PBEsol": 742, "RPBE": 738}, "methods'_range_as_%_of_their_mean": 5.0}, {"r²SCAN_wavenumber_cm⁻¹": 656, "degeneracy": 1, "lies": "46% above the host's phonon bands", "motion": "It's shared by C#1 and N#2.", "shares_of_its_kinetic_energy": {"C#1": 0.58, "N#2": 0.37}, "moves_for_a_longest_of_1": {"C#1": "0.00 0.00 1.00", "N#2": "0.06 0.07 -0.73"}, "changes_of_bonds_with_those_moves": {"C#1–N#2": 1.73, "N#2–W#3": 0.27, "N#2–W#4": 0.33, "N#2–W#5": 0.42, "C#1–W#3": 0.44, "C#1–W#4": 0.45, "C#1–W#5": 0.45}, "direction_of_C#1's_move": "0° from the c axis", "isotopes_in_r²SCAN": [{"change": "¹⁵N in place of ¹⁴N at N#2", "wavenumber_cm⁻¹": 648, "shift_cm⁻¹": -7.7}, {"change": "¹³C in place of ¹²C at C#1", "wavenumber_cm⁻¹": 642, "shift_cm⁻¹": -14.6}], "by_method_cm⁻¹": {"r²SCAN": 656, "HSE06": 710, "PBEsol": 670, "RPBE": 627}, "methods'_range_as_%_of_their_mean": 12.5}, {"r²SCAN_wavenumber_cm⁻¹": 656, "degeneracy": 2, "split_in_this_cell_into_cm⁻¹": [658, 654], "lies": "46% above the host's phonon bands", "shares_of_its_kinetic_energy": {"N#2": 0.96}, "isotopes_in_r²SCAN": [{"change": "¹⁵N in place of ¹⁴N at N#2", "wavenumber_cm⁻¹": 634, "shift_cm⁻¹": -21.2}], "by_method_cm⁻¹": {"r²SCAN": 658, "HSE06": 676, "PBEsol": 653, "RPBE": 640}, "methods'_range_as_%_of_their_mean": 5.5}, {"r²SCAN_wavenumber_cm⁻¹": 467, "degeneracy": 1, "lies": "4% above the host's phonon bands, but so near them that the longest longitudinal optical waves, which the cell lacks, may reach it", "motion": "It's shared by C#1 and N#2.", "shares_of_its_kinetic_energy": {"N#2": 0.36, "C#1": 0.21, "W#3": 0.04, "W#4": 0.04, "W#5": 0.04}, "moves_for_a_longest_of_1": {"C#1": "0.00 -0.01 -0.83", "N#2": "0.00 0.00 -1.00", "W#3": "0.00 0.00 0.09", "W#4": "0.00 0.00 0.09", "W#5": "0.00 0.00 0.09"}, "changes_of_bonds_with_those_moves": {"C#1–N#2": 0.17, "N#2–W#3": 0.45, "N#2–W#4": 0.46, "N#2–W#5": 0.45, "C#1–W#3": -0.36, "C#1–W#4": -0.37, "C#1–W#5": -0.36}, "direction_of_N#2's_move": "0° from the c axis", "isotopes_in_r²SCAN": [{"change": "¹⁵N in place of ¹⁴N at N#2", "wavenumber_cm⁻¹": 462, "shift_cm⁻¹": -5.4}, {"change": "¹³C in place of ¹²C at C#1", "wavenumber_cm⁻¹": 463, "shift_cm⁻¹": -3.9}]}], "light_atoms_in_r²SCAN": [{"atom": "N#2", "neighbours_Å": {"C#1": 1.659, "W#3": 2.038, "W#4": 2.038, "W#5": 2.038}, "principal_axes": [{"axis": "-0.99 0.11 0.00", "force_constant_eV/Å²": 21.4, "own_wavenumber_cm⁻¹": 645, "quartiles_cm⁻¹": [660, 660, 660]}, {"axis": "0.11 0.99 0.00", "force_constant_eV/Å²": 21.2, "own_wavenumber_cm⁻¹": 641, "quartiles_cm⁻¹": [650, 650, 650]}, {"axis": "0.00 0.00 1.00", "force_constant_eV/Å²": 14.2, "own_wavenumber_cm⁻¹": 525, "quartiles_cm⁻¹": [430, 470, 660]}]}, {"atom": "C#1", "neighbours_Å": {"N#2": 1.659, "W#3": 2.027, "W#4": 2.028, "W#5": 2.028}, "principal_axes": [{"axis": "-0.97 0.24 0.00", "force_constant_eV/Å²": 24.4, "own_wavenumber_cm⁻¹": 743, "quartiles_cm⁻¹": [760, 760, 760]}, {"axis": "0.24 0.97 -0.01", "force_constant_eV/Å²": 24.1, "own_wavenumber_cm⁻¹": 739, "quartiles_cm⁻¹": [750, 750, 750]}, {"axis": "0.00 0.01 1.00", "force_constant_eV/Å²": 14.3, "own_wavenumber_cm⁻¹": 570, "quartiles_cm⁻¹": [470, 660, 660]}]}], "bonds_by_method_Å": {"C#1–N#2": {"r²SCAN": 1.659, "HSE06": 1.611, "PBEsol": 1.633, "RPBE": 1.697}}, "host_crystal": {"primitive_cell_Å": ["3.1530 0.0000 0.0000", "-1.5765 2.7306 0.0000", "0.0000 0.0000 12.3230"], "supercell_matrices": {"72 sites": [[-2, 2, 0], [-4, -2, 0], [1, 0, 1]]}}, "run_times": ["r²SCAN relaxation, force constants and local modes, in VASP, in the small cell (72 atoms): 3,045 s on 16 vCPUs (AMD EPYC).", "HSE06 relaxation and displacements, in VASP, in the small cell (72 atoms): 3,772 s on 32 vCPUs (Intel Xeon).", "PBEsol relaxation and displacements, in VASP, in the small cell (72 atoms): 437 s on 16 vCPUs (AMD EPYC).", "RPBE relaxation and displacements, in VASP, in the small cell (72 atoms): 831 s on 16 vCPUs (AMD EPYC).", "r²SCAN single point at another spin, in VASP, in the small cell (72 atoms): 276 s on 16 vCPUs (Intel Xeon)."]}